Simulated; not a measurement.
{"formula": "Ti6NbCo5", "space_group": "Immm", "property": "orbital make-up of the electronic states", "method": {"name": "r²SCAN, with Löwdin's projections of the states", "program": "our DFT code", "known_error": "In our tests on 61 crystals, our DFT code and VASP agreed within 0.05 eV on a centre and 1 point on a share nine times in ten, but another choice of orbitals often changes a share by 10 to 60% of itself, and typically moves a centre by 0.1 eV, or by 0.3 for an early metal's d and 0.7 for a metal's p."}, "notes": ["Our DFT code projects the states on free atoms' orbitals, made orthogonal by Löwdin's method, and our own script averages over energy, so counts and shares are approximate.", "A shell's centre is the mean energy of the middle 80% of its filled states, over all its element's atoms, and its marks are the means around their 10% and 90% points. Its count includes its share of the bonds, so a formally empty shell has one too.", "Energies are from the Fermi level, and states are counted down to −12 eV, or −17 for Ti 3d and Nb 4d. A shell may have gaps between its marks, so its centre is a mean and needn't be a level. Weight in a distant band can pull a mark far out, and the centre too.", "Densities of states are of both spins, and are converged to about 5%, except beside narrow peaks and in dips. Those at the Fermi level are averaged over about 0.1 eV, so beside a steep edge they take in its tail.", "The rest of the states lies in shells that aren't named, such as most elements' outer s, or in no orbital, as between the atoms. Most metals' empty p shells aren't projected on, so their neighbours' counts and shares take in part of that weight.", "The remaining notes are on the crystal's structure and ground state.", "r²SCAN puts the magnetic metals Cr, Fe and Co too low in energy beside many of their compounds, so one that has been made can seem unstable, most of all where that element is among its competing phases.", "r²SCAN can give a metal moments that are too large, or that the real one lacks, and can choose the wrong order."], "structure": {"cell": {"a": 4.277, "b": 6.056, "c": 12.853}, "sites": [["Ti", "4g", 0, 0.2568, 0], ["Ti", "8l", 0, 0.2471, 0.3308], ["Nb", "2b", 0, 0.5, 0.5], ["Co", "2c", 0.5, 0.5, 0], ["Co", "4i", 0, 0, 0.17], ["Co", "4j", 0.5, 0, 0.3312]], "relaxed_in": "r²SCAN", "starting_structure": "a calculated one from the Alexandria database"}, "values": {"filled_shells": {"Ti 3d": {"electrons_per_atom": 2.9, "centre_eV": -2.0, "lower_mark_eV": -3.8, "upper_mark_eV": -0.5}, "Nb 4d": {"electrons_per_atom": 4.8, "centre_eV": -1.59, "lower_mark_eV": -3.7, "upper_mark_eV": -0.3}, "Co 3d": {"electrons_per_atom": 7.8, "centre_eV": -2.39, "lower_mark_eV": -3.6, "upper_mark_eV": -1.1}}, "states_at_the_fermi_level_per_eV_per_atom": 0.48, "mean_states_per_eV_per_atom_in_ranges_from_the_fermi_level": {"−1.5 to 0 eV": 1.05, "−0.3 to 0 eV": 0.63, "0 to 0.3 eV": 0.53, "0 to 1.5 eV": 1.13}, "shares_at_the_fermi_level_percent": {"Ti 3d": 51, "Co 3d": 19, "Nb 4d": 10, "the rest": 21}, "states_at_the_fermi_level_per_eV_per_atom_of_its_element": {"Ti 3d": 0.49, "Nb 4d": 0.56, "Co 3d": 0.22}}, "ground_state": {"method": "r²SCAN", "program": "our DFT code", "energy_above_hull_meV_per_atom": 63, "magnetic_order": "ferromagnetic"}, "notes_on_the_results": {"notes": ["Within 1.5 eV of the Fermi level the density of states, per eV and atom and averaged over about 0.1 eV, is highest (2.02) at +1.40 eV. Within 1.5 eV of the Fermi level it is lowest (0.48) at +0.05 eV."]}, "run_times": {"this_property": ["Our DFT code, r²SCAN single point with density of states (12 atoms, 9×9×9 k-mesh, 16×16×16 k-mesh for the density of states, spin-polarised): 2.2 min on 16 vCPUs (AMD EPYC)."]}}